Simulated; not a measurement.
{"material": "amorphous SiO₂/largely crystalline HfO₂ with an oxide layer of 75% Be and 25% Li", "family": "dipole layers between amorphous silica and largely crystalline hafnia", "design": {"dopant": "Li", "codopant": "Be", "share": 75}, "added_cations_1e14_per_cm2": {"Be": 5.44, "Li": 1.81}, "method": "Learned potentials made this structure. NEP89 quenched the two films, and PET-MAD relaxed them, and then, with every mass set to 25 u, melted the middle of the stack at 5000 K, held it at 3200 K for 4.5 ps, cooled it to 1400 K in 9 ps and then to 100 K, and relaxed it. r²SCAN at 500 eV (PAW, Γ point, dipole correction) then relaxed it for up to 12 steps, towards 0.12 eV/Å. Atoms tagged 0 stayed where the potentials put them, and those tagged 2 moved as one body. The undoped stacks' and crystalline oxides' values were calculated beforehand in the DFT code, with the same PAW files. A threshold shift is the vacuum step of a blank, which is the same stack with a layer of HfO₂, less this stack's.", "check_against_measurements": "This method missed its check: for six elements, differences between mean shifts were 0.32 V off, where 0.25 was allowed and predicting no change gives 0.44. That supports a large change's direction, and not its size. The other quantities are unchecked. No measured shift was compared for Be. No measured shift was compared for Li.", "limits": "There is no silicon channel, gate metal or fixed charge, and the layer was put at the interface by hand. The potentials have no explicit long-range electrostatics. PET-MAD's energies favour large dipoles more than r²SCAN's do, so it probably exaggerates differences between layers. The slab's free faces can set its gap. The melt's height is fixed by an assumed volume for each oxide, which the added thickness mostly repeats.", "note": "This is one small glass. Its step scatters from glass to glass by 0.6 to 1.2 V, depending on the layer, so only the mean of many is a prediction. A state's shares are as the DFT code divides it among the atoms, and another division would give other shares.", "zero_of_the_shifts": "The blank only adds HfO₂ to HfO₂, which should shift nothing, yet its vacuum step lies 0.26 ± 0.05 V from that of the stack with no layer, for an unknown cause. So the zero of these shifts is unsure by about that much, and those from the blank were mostly more negative than the measured ones. This layer's mean shift is negative from the blank and positive from the stack with no layer, so the calculation doesn't show which way it moves a threshold.", "threshold_shift_of_all_cells_V": {"mean": -0.21, "standard_error": 0.079, "cells": 128, "mean_from_the_stack_with_no_layer": 0.055}, "r2SCAN": {"vacuum_step_hafnia_less_silica_eV": -1.486, "slab_gap_eV": 3.913, "highest_filled_state_shares": {"O": 0.94, "Si": 0.03, "Hf": 0.0, "Be": 0.02, "Li": 0.0}, "lowest_empty_state_shares": {"O": 0.38, "Si": 0.0, "Hf": 0.61, "Be": 0.0, "Li": 0.0}, "threshold_shift_V": 0.52, "largest_force_left_eV_per_angstrom": 0.083, "dopants": {"Be": {"effective_coordination_number": 3.22, "oxygen_bond_angstrom": 1.59, "share_of_its_oxygens_on_Si": 0.61, "share_of_its_oxygens_on_Hf": 0.61}, "Li": {"effective_coordination_number": 4.13, "oxygen_bond_angstrom": 2.036, "share_of_its_oxygens_on_Si": 0.33, "share_of_its_oxygens_on_Hf": 0.89}}, "Si_O_Si_bridges": 38, "oxygens_on_one_Si": 20, "O_O_bonds": 0}, "HSE06_on_that_structure": {"vacuum_step_hafnia_less_silica_eV": -1.587, "slab_gap_eV": 5.074}, "structure_from_the_learned_potentials": {"cell_angstrom": [10.5, 10.5, 28.0], "elements": "O Si Si Si O O O Si O O O O O O O Si O O Si Si O O Si O O Si O O Si O Si O Si O Si O O O Si O O O O O Si Si O O O Si O O O O Si O O Si O O O O O Si O Si O Si Si Si O O O O Hf O O O Hf Hf O Hf O Hf Hf O O Hf O O O O Hf O O O O Hf Hf O O O Hf O O Hf O O O O Hf O Hf Hf O O Hf Hf Hf O O O O O O O O O Hf O O Hf Hf Hf Hf O O O O Hf O O O O O O O O O Be Li Be Be O Li Be O Be Be", "tags": "000101011001010100111011011100010111100000010000100101010111101011000101121212111112222212121112122222221121222112121211212212111121221211222111111111111111111", "positions_angstrom": [[7.743, 0.365, 5.774], [9.655, 6.299, 8.393], [7.18, 1.645, 6.649], [9.314, 6.221, 11.419], [1.966, 5.513, 5.976], [3.04, 3.961, 9.996], [10.245, 7.582, 7.608], [2.13, 9.323, 10.514], [2.324, 7.972, 11.442], [6.762, 8.245, 5.58], [7.498, 1.3, 8.227], [9.25, 1.092, 10.318], [8.402, 5.485, 7.742], [5.224, 7.122, 14.64], [0.429, 5.288, 8.314], [8.214, 0.302, 11.282], [3.124, 0.401, 7.0], [3.268, 7.054, 7.738], [9.16, 9.104, 16.203], [1.009, 2.143, 12.885], [8.369, 4.914, 11.495], [9.973, 4.476, 6.022], [4.223, 4.778, 10.794], [2.065, 0.95, 13.348], [5.882, 6.712, 7.567], [2.546, 4.742, 13.472], [8.645, 7.38, 12.381], [7.269, 9.931, 10.288], [1.796, 0.036, 7.87], [5.55, 1.588, 6.45], [4.544, 6.226, 8.325], [5.801, 4.422, 15.212], [3.195, 3.532, 8.417], [9.245, 6.754, 9.865], [6.222, 0.959, 13.2], [7.193, 1.352, 11.968], [2.064, 6.246, 13.81], [1.057, 1.199, 8.765], [6.973, 10.341, 8.776], [4.412, 6.795, 5.44], [4.245, 4.676, 7.943], [9.366, 8.758, 5.588], [4.045, 2.17, 8.526], [0.717, 10.028, 10.81], [7.913, 9.271, 6.169], [8.308, 4.665, 6.345], [7.144, 5.593, 5.541], [2.264, 9.379, 8.916], [3.817, 5.772, 16.475], [2.872, 6.86, 6.161], [5.365, 10.351, 8.418], [4.503, 6.214, 9.967], [7.734, 9.245, 7.817], [3.387, 10.131, 11.261], [6.051, 6.814, 5.955], [0.929, 2.086, 11.271], [7.751, 3.126, 6.319], [9.299, 8.581, 13.217], [8.946, 9.95, 12.419], [8.677, 8.645, 14.71], [3.677, 4.904, 12.318], [1.903, 3.441, 7.405], [0.326, 6.116, 11.873], [0.908, 4.65, 6.882], [1.38, 3.683, 13.133], [5.23, 5.877, 15.614], [0.64, 10.018, 6.899], [0.274, 8.526, 6.408], [4.538, 0.976, 7.568], [0.355, 1.014, 10.232], [1.712, 7.989, 5.77], [5.966, 9.349, 16.682], [4.668, 1.524, 13.032], [2.224, 5.856, 20.739], [10.45, 2.263, 18.438], [10.197, 2.361, 20.532], [6.245, 6.117, 16.931], [2.224, 9.357, 20.742], [4.877, 2.524, 18.48], [4.664, 6.076, 18.471], [10.192, 1.778, 13.753], [10.422, 6.003, 18.326], [8.889, 0.245, 16.287], [3.69, 9.356, 22.139], [6.354, 0.613, 21.037], [7.47, 2.364, 20.74], [4.942, 5.862, 20.555], [6.354, 7.61, 21.037], [0.299, 8.872, 16.254], [4.985, 0.61, 22.512], [2.859, 8.599, 15.942], [7.8, 4.113, 22.556], [1.805, 9.283, 17.762], [6.119, 4.128, 18.85], [0.79, 4.111, 18.832], [7.467, 9.362, 20.742], [5.971, 0.698, 18.894], [3.69, 2.355, 22.139], [8.947, 2.361, 22.12], [10.239, 7.611, 22.486], [7.799, 0.614, 22.555], [10.195, 5.86, 20.532], [3.689, 5.856, 22.137], [4.942, 9.361, 20.556], [3.663, 7.808, 18.435], [9.418, 2.133, 15.524], [2.542, 7.605, 22.555], [8.523, 3.842, 15.419], [2.542, 4.106, 22.555], [4.985, 7.607, 22.512], [1.11, 0.606, 21.02], [3.436, 9.333, 13.554], [1.698, 9.677, 14.682], [1.11, 4.106, 21.017], [3.167, 3.923, 14.818], [2.542, 0.605, 22.56], [4.856, 2.478, 15.101], [8.947, 5.86, 22.119], [2.314, 4.137, 16.825], [3.498, 2.38, 16.906], [10.24, 4.108, 22.488], [0.902, 7.683, 18.817], [10.237, 0.61, 22.488], [4.985, 4.109, 22.513], [6.279, 7.527, 18.906], [4.943, 2.363, 20.556], [4.252, 0.556, 15.454], [0.454, 8.476, 13.413], [5.105, 9.336, 18.448], [1.069, 5.696, 16.739], [2.225, 2.354, 20.741], [7.38, 4.146, 16.962], [1.109, 7.607, 21.017], [8.946, 9.36, 22.12], [4.994, 9.119, 14.972], [7.469, 5.861, 20.74], [3.483, 10.475, 18.014], [6.703, 1.801, 14.495], [7.8, 7.61, 22.554], [6.354, 4.112, 21.038], [10.195, 9.36, 20.532], [3.539, 4.291, 18.504], [0.882, 0.525, 18.808], [8.495, 5.669, 17.916], [5.687, 4.11, 10.902], [0.605, 2.791, 16.54], [1.721, 0.385, 16.246], [8.663, 2.571, 17.693], [8.49, 8.177, 17.323], [1.248, 7.05, 12.636], [2.268, 6.801, 15.631], [3.455, 0.523, 12.667], [3.416, 8.804, 12.156], [6.139, 9.877, 13.53], [7.06, 0.649, 17.083], [7.497, 7.072, 17.782], [6.064, 2.476, 16.857], [3.193, 0.814, 16.62], [7.057, 4.419, 11.212]]}, "structure_after_r2SCAN": {"cell_angstrom": [10.5, 10.5, 28.0], "elements": "O Si Si Si O O O Si O O O O O O O Si O O Si Si O O Si O O Si O O Si O Si O Si O Si O O O Si O O O O O Si Si O O O Si O O O O Si O O Si O O O O O Si O Si O Si Si Si O O O O Hf O O O Hf Hf O Hf O Hf Hf O O Hf O O O O Hf O O O O Hf Hf O O O Hf O O Hf O O O O Hf O Hf Hf O O Hf Hf Hf O O O O O O O O O Hf O O Hf Hf Hf Hf O O O O Hf O O O O O O O O O Be Li Be Be O Li Be O Be Be", "tags": "000101011001010100111011011100010111100000010000100101010111101011000101121212111112222212121112122222221121222112121211212212111121221211222111111111111111111", "positions_angstrom": [[7.743, 0.365, 5.774], [9.655, 6.299, 8.393], [7.18, 1.645, 6.649], [9.31, 6.439, 11.451], [1.966, 5.513, 5.976], [3.087, 3.982, 10.008], [10.245, 7.582, 7.608], [2.159, 9.482, 10.517], [2.38, 8.189, 11.515], [6.762, 8.245, 5.58], [7.498, 1.3, 8.227], [9.233, 1.181, 10.231], [8.402, 5.485, 7.742], [5.189, 7.612, 14.602], [0.429, 5.288, 8.314], [8.174, 0.491, 11.241], [3.124, 0.401, 7.0], [3.268, 7.054, 7.738], [9.128, 9.556, 16.155], [0.989, 2.458, 12.79], [8.365, 5.138, 11.639], [9.973, 4.476, 6.022], [4.266, 4.837, 10.79], [2.041, 1.277, 13.25], [5.882, 6.712, 7.567], [2.563, 5.044, 13.417], [8.668, 7.671, 12.352], [7.265, 10.013, 10.31], [1.796, 0.036, 7.87], [5.55, 1.588, 6.45], [4.544, 6.226, 8.325], [5.804, 4.91, 15.178], [3.195, 3.532, 8.417], [9.225, 6.794, 9.847], [6.183, 1.37, 13.089], [7.166, 1.617, 11.824], [2.107, 6.546, 13.762], [1.057, 1.199, 8.765], [6.973, 10.341, 8.776], [4.412, 6.795, 5.44], [4.245, 4.676, 7.943], [9.366, 8.758, 5.588], [4.045, 2.17, 8.526], [0.744, 10.179, 10.844], [7.913, 9.271, 6.169], [8.308, 4.665, 6.345], [7.144, 5.593, 5.541], [2.264, 9.379, 8.916], [3.826, 6.234, 16.43], [2.872, 6.86, 6.161], [5.365, 10.351, 8.418], [4.527, 6.252, 9.949], [7.734, 9.245, 7.817], [3.395, 10.358, 11.207], [6.051, 6.814, 5.955], [0.82, 2.306, 11.191], [7.751, 3.126, 6.319], [9.311, 8.869, 13.21], [8.936, 10.25, 12.437], [8.676, 8.968, 14.7], [3.725, 5.106, 12.295], [1.903, 3.441, 7.405], [0.333, 6.406, 11.877], [0.908, 4.65, 6.882], [1.422, 3.981, 13.01], [5.235, 6.366, 15.571], [0.64, 10.018, 6.899], [0.274, 8.526, 6.408], [4.538, 0.976, 7.568], [0.335, 1.128, 10.219], [1.712, 7.989, 5.77], [5.97, 9.859, 16.668], [4.621, 1.869, 12.906], [2.222, 6.408, 20.709], [10.433, 2.804, 18.415], [10.195, 2.912, 20.502], [6.252, 6.633, 16.88], [2.223, 9.908, 20.712], [4.892, 3.04, 18.435], [4.677, 6.577, 18.434], [10.202, 2.15, 13.726], [10.424, 6.533, 18.277], [8.849, 0.696, 16.185], [3.689, 9.907, 22.109], [6.353, 1.164, 21.007], [7.468, 2.915, 20.71], [4.941, 6.413, 20.525], [6.353, 8.162, 21.007], [0.269, 9.37, 16.232], [4.984, 1.161, 22.482], [2.829, 9.066, 15.918], [7.799, 4.664, 22.526], [1.767, 9.806, 17.72], [6.131, 4.646, 18.798], [0.778, 4.649, 18.806], [7.466, 9.913, 20.712], [5.965, 1.224, 18.868], [3.689, 2.906, 22.109], [8.946, 2.912, 22.09], [10.238, 8.162, 22.456], [7.797, 1.165, 22.525], [10.194, 6.411, 20.502], [3.688, 6.407, 22.107], [4.94, 9.912, 20.526], [3.688, 8.298, 18.417], [9.455, 2.582, 15.485], [2.541, 8.156, 22.525], [8.532, 4.271, 15.361], [2.541, 4.657, 22.525], [4.984, 8.158, 22.482], [1.109, 1.157, 20.99], [3.434, 9.749, 13.541], [1.664, 10.105, 14.641], [1.109, 4.657, 20.987], [3.149, 4.295, 14.8], [2.54, 1.157, 22.53], [4.867, 2.934, 15.038], [8.946, 6.411, 22.089], [2.328, 4.628, 16.814], [3.485, 2.858, 16.92], [10.239, 4.659, 22.458], [0.897, 8.214, 18.794], [10.236, 1.162, 22.458], [4.984, 4.661, 22.483], [6.296, 8.04, 18.875], [4.942, 2.914, 20.526], [4.239, 1.044, 15.421], [0.462, 8.795, 13.421], [5.093, 9.847, 18.42], [1.086, 6.2, 16.716], [2.223, 2.906, 20.711], [7.384, 4.636, 16.88], [1.108, 8.158, 20.987], [8.944, 9.911, 22.09], [4.982, 9.601, 14.972], [7.468, 6.412, 20.71], [3.464, 10.952, 17.949], [6.663, 2.316, 14.316], [7.799, 8.162, 22.524], [6.353, 4.663, 21.008], [10.194, 9.912, 20.502], [3.539, 4.805, 18.494], [0.884, 1.078, 18.772], [8.509, 6.146, 17.852], [5.732, 4.184, 10.945], [0.606, 3.29, 16.523], [1.704, 0.871, 16.167], [8.649, 3.028, 17.647], [8.49, 8.669, 17.325], [1.29, 7.341, 12.602], [2.281, 7.245, 15.55], [3.439, 0.827, 12.598], [3.438, 9.098, 12.194], [6.14, 10.312, 13.535], [7.102, 1.174, 17.122], [7.486, 7.56, 17.745], [6.066, 2.955, 16.787], [3.171, 1.315, 16.574], [7.088, 4.556, 11.308]]}, "run_times": ["melt and quench of 2 cells with the learned potential PET-MAD, 64 runs (159 atoms): 2,230 to 5,603 s each on 4 vCPUs (AMD EPYC, Intel Xeon).", "r²SCAN relaxation, 128 runs (159 atoms): 107 to 1,411 s each on 16 vCPUs (AMD EPYC, Intel Xeon).", "HSE06 single point, 4 runs (159 atoms): 487 to 757 s each on 16 vCPUs (AMD EPYC, Intel Xeon)."]}